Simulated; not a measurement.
{"formula": "RuP4", "space_group": "C2/c", "property": "effective masses", "method": {"name": "r²SCAN without spin–orbit coupling or phonons, as the bare bands' conductivity masses, averaged over each edge's carriers at 300 K", "program": "The DFT code and BoltzTraP2 26.3.1", "known_error": "We have no test on the edges of a gap that may lie between d levels, whose masses depend strongly on the functional."}, "notes": ["A carrier's mass is the harmonic mean over directions.", "The distance to the next band is the least at one k-point, among the states within 0.1 eV of the edge.", "Coordinates of k are in the reciprocal axes of the conventional cell."], "caution": "The crystal's structure or ground state is in some doubt; see the notes after the results.", "structure": {"cell": {"a": 5.175, "b": 10.785, "c": 11.419, "beta": 89.77}, "sites": [["Ru", "4c", 0.25, 0.25, 0], ["Ru", "4e", 0, 0.0726, 0.25], ["P", "8f", 0.044, 0.0892, 0.454], ["P", "8f", 0.066, 0.401, 0.4743], ["P", "8f", 0.1948, 0.422, 0.2851], ["P", "8f", 0.1967, 0.2652, 0.7894]], "relaxed_in": "r²SCAN", "starting_structure": "a calculated one from the Open Quantum Materials Database"}, "values": {"electron_mass_mₑ": 1.0, "electron_masses_by_direction_mₑ": {"along c": 0.49, "along b": 1.9, "normal to the bc plane": 3.4}, "electron_density_of_states_mass_mₑ": 2.7, "effective_density_of_conduction_states_at_300_K_per_cm3": 1.1e+20, "conduction_bottom_at": "Γ", "distance_to_the_next_conduction_band_eV": 0.29, "hole_mass_mₑ": 0.53, "hole_masses_by_direction_mₑ": {"along c": 0.28, "along b": 0.88, "along a": 1.0}, "hole_density_of_states_mass_mₑ": 1.0, "effective_density_of_valence_states_at_300_K_per_cm3": 2.6e+19, "valence_top_at": "near k = (0.4, 0, −0.33)", "distance_to_the_next_valence_band_eV": 0.11}, "ground_state": {"method": "r²SCAN", "program": "dft", "energy_above_hull_meV_per_atom": 21, "magnetic_order": "none"}, "notes_on_the_results": {"notes": ["The remaining notes are on the crystal's structure and ground state.", "The crystal lies 21 meV per atom above another structure of this formula, a measured one (COD 1534314) in space group P-1.", "At its size, the gap in r²SCAN is typically 20 to 40% too narrow, by our tests, and can be under half the real one."]}, "run_times": {"this_property": ["r²SCAN single point with band energies, 6 runs (20 atoms, 30 k-points): from 9 s (bands at 53 k-points) to 32 s (bands at 320 k-points) on 16 vCPUs (AMD EPYC), summing to 2.2 min.", "r²SCAN single point with band energies (20 atoms, 30 k-points, bands at 1 k-point): 6 s on 4 vCPUs (AMD EPYC).", "BoltzTraP2, band interpolation and Boltzmann transport (20 atoms, 5 bands, 823 irreducible k-points): 32 s on 4 vCPUs (AMD EPYC).", "Together these used 38 vCPU-minutes."]}}